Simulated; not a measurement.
{"formula": "LiTlUBr6", "space_group": "P-31c", "property": "band gap", "method": {"name": "HSE06, without phonons or spin–orbit coupling", "program": "dft", "known_error": "We have no test on such magnets, and in our tests on four magnetic dioxides of actinides HSE06 missed the measured gap by 0.3 eV on average."}, "notes": ["The least direct gap is taken within one spin.", "Spin–orbit coupling, which is left out, may narrow this gap.", "In our tests on 202 insulators with thallium, it took 0.15 eV off the gap in the median, and up to 1.0.", "The remaining notes are on the crystal's structure and ground state.", "The ground state's moments on uranium are the spins alone, without the orbital moments that spin–orbit coupling brings. The real moments on uranium, and their order, may be quite different, or they may vanish.", "r²SCAN+U can choose the wrong magnetic order, or give one to a crystal that really has none."], "caution": "The crystal's structure or ground state is in some doubt; see the notes after the results.", "values": {"band_gap_eV": 2.77, "gap_type": "indirect", "valence_top_at": "Γ", "conduction_bottom_at": "M", "least_direct_gap_eV": 2.89, "least_direct_gap_at": "Γ", "band_gap_with_spin_orbit_eV": null, "sizes_of_the_largest_moments_within_atomic_spheres_μB": {"U": 1.94}}, "structure": {"cell": {"a": 7.151, "c": 14.525}, "sites": [["Li", "2c", "1/3", "2/3", 0.25], ["Tl", "2b", 0, 0, 0], ["U", "2d", "2/3", "1/3", 0.25], ["Br", "12i", -0.002, 0.3668, 0.6388]], "relaxed_in": "r²SCAN+U (U = 1 eV on uranium)", "starting_structure": "a calculated one from the Alexandria database"}, "ground_state": {"method": "r²SCAN+U", "program": "dft", "energy_above_hull_meV_per_atom": 16, "band_gap_eV": 1.55, "band_gap_with_spin_orbit_eV": 1.26, "magnetic_order": "ferromagnetic", "kind_of_order_is_decided_in_this_method": false}, "notes_on_the_results": {"notes": ["Both edges belong to the majority spin.", "HSE06 with spin–orbit coupling isn't set up here for magnets. The change that the coupling makes in r²SCAN+U would leave a gap of 2.49 eV, but what it does to this partly filled shell there needn't hold in HSE06.", "The remaining notes are on the crystal's structure and ground state.", "The magnetic order is undecided, since the lowest states are too close to rank with confidence. The spins lie 7.2 Å or more apart and hardly couple, so they would be paramagnetic at all but the lowest temperatures.", "The gap depends on the order: in r²SCAN+U and on the same k-points, another state, with opposed spins and no net moment, has a gap that is 0.10 eV wider."]}, "run_times": {"this_property": ["HSE06 single point with band energies (18 atoms, 12 k-points, bands at 2 k-points, spin-polarised): 4.0 min on 16 vCPUs (Intel Xeon).", "HSE06 single point with band energies (18 atoms, 12 k-points, bands at 2 k-points, spin-polarised): 2.3 min on 32 vCPUs (AMD EPYC).", "PBEsol+U single point, 2 runs (18 atoms, 4 k-points, spin-polarised): 13 to 14 s each on 4 vCPUs (Intel Xeon).", "PBEsol+U search for the lowest filling of the orbitals (18 atoms, 4 k-points, spin-polarised, light settings): 45 s on 4 vCPUs (Intel Xeon).", "Together these used 2.4 vCPU-hours."]}}